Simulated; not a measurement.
{"formula": "Mg2ScO2(PO4)", "space_group": "C2/c", "property": "effective masses", "method": {"name": "r²SCAN without spin–orbit coupling or phonons, as the bare bands' conductivity masses, averaged over each edge's carriers at 300 K", "program": "The DFT code and BoltzTraP2 26.3.1"}, "notes": ["A carrier's mass is the harmonic mean over directions.", "The distance to the next band is the least at one k-point, among the states within 0.1 eV of the edge.", "A density-of-states mass gives the effective density of states at 300 K, and can lie under the conductivity mass where a band isn't parabolic.", "Values are capped at 50 mₑ. A heavier mass is only rough, and the interpolation's noise can make it far too light.", "Coordinates of k are in the reciprocal axes of the conventional cell.", "The remaining notes are on the crystal's structure and ground state.", "The gap in r²SCAN is typically 20 to 30% too narrow, by our tests."], "caution": "Some of these results are doubtful; see the notes after them.", "structure": {"cell": {"a": 11.115, "b": 6.501, "c": 6.567, "beta": 105.45}, "sites": [["Mg", "8f", 0.2238, 0.0874, 0.1314], ["Sc", "4e", 0, 0.7736, 0.25], ["P", "4e", 0, 0.3295, 0.25], ["O", "8f", 0.0374, 0.1907, 0.0884], ["O", "8f", 0.1055, 0.4752, 0.3603], ["O", "8f", 0.1808, 0.1346, 0.8105]], "relaxed_in": "r²SCAN", "starting_structure": "a calculated one from the Alexandria database"}, "values": {"electron_mass_mₑ": 27, "electron_masses_by_direction_mₑ": {"at 2° from c": 12, "along b": 41, "at 2° from the normal to the bc plane": "over 50"}, "electron_density_of_states_mass_mₑ": 19, "effective_density_of_conduction_states_at_300_K_per_cm3": 2.1e+21, "conduction_bottom_at": "zone-boundary point k = (1, 0, 0)", "distance_to_the_next_conduction_band_eV": 0.0, "hole_mass_mₑ": 4.9, "hole_masses_by_direction_mₑ": {"at 20° from the normal to the bc plane": 2.5, "along b": 5.2, "at 20° from c": 31}, "hole_density_of_states_mass_mₑ": 8.5, "effective_density_of_valence_states_at_300_K_per_cm3": 6.3e+20, "valence_top_at": "near k = (0, 0.41, 0)", "distance_to_the_next_valence_band_eV": 0.03}, "ground_state": {"method": "r²SCAN", "program": "dft", "energy_above_hull_meV_per_atom": 81, "magnetic_order": "none"}, "notes_on_the_results": {"notes": ["Electrons, whose edge lies at the zone-boundary point k = (1, 0, 0): 12.5 mₑ at 2° from c, 40.9 along b and 150 at 2° from the normal to the bc plane, with a harmonic mean of 27.0. Their density-of-states mass, with all bands and valleys, is 19.4 mₑ. At the edge's own wavevector, the next band lies 0.27 eV higher. Among the states within 0.1 eV of the edge, that vertical distance falls to zero.", "HSE06 puts the conduction bottom at Γ, so the electrons' masses may differ from these."], "on_the_method": {"known_error": "We have no test on bands as narrow as its electrons' and holes', whose masses depend strongly on the functional, and whose real carriers often hop as small polarons."}}, "run_times": {"this_property": ["r²SCAN single point with band energies, 5 runs (20 atoms, 48 k-points): from 10 s (bands at 70 k-points) to 22 s (bands at 320 k-points) on 16 vCPUs (AMD EPYC), summing to 73 s.", "r²SCAN single point with band energies (20 atoms, 48 k-points, bands at 1 k-point): 9 s on 4 vCPUs (AMD EPYC).", "BoltzTraP2, band interpolation and Boltzmann transport (20 atoms, 9 bands, 512 irreducible k-points): 8 s on 4 vCPUs (AMD EPYC).", "Together these used 21 vCPU-minutes."]}}